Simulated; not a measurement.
{"formula": "Pd2VTe3", "space_group": "P2_1/m", "property": "altermagnetism and spin splitting", "method": {"name": "r²SCAN+rVV10", "program": "dft", "known_error": "Its classing of a given order agreed with a second analysis for all 137 antiferromagnets in our tests, so it is as sure as the calculated order and structure."}, "notes": ["The values leave out spin–orbit coupling.", "The remaining notes are on the crystal's structure and ground state.", "r²SCAN+rVV10 can give a metal moments that are too large, or that the real one lacks, and can choose the wrong order."], "structure": {"cell": {"a": 7.551, "b": 3.777, "c": 10.268, "beta": 103.64}, "sites": [["Pd", "2e", 0.0648, 0.25, 0.4287], ["Pd", "2e", 0.6059, 0.25, 0.0866], ["V", "2e", 0.2077, 0.25, 0.7054], ["Te", "2e", 0.5636, 0.25, 0.8136], ["Te", "2e", 0.6986, 0.25, 0.4718], ["Te", "2e", 0.9618, 0.25, 0.1672]], "relaxed_in": "r²SCAN+rVV10", "starting_structure": "a calculated one from the Alexandria database"}, "values": {"is_altermagnet": false, "largest_spin_moment_within_a_sphere_μB": 1.26}, "ground_state": {"method": "r²SCAN+rVV10", "program": "dft", "energy_above_hull_meV_per_atom": 115, "magnetic_order": "antiferromagnetic"}, "notes_on_the_results": {"notes": ["In the calculated order, spins are parallel out to 3.78 Å, and opposed in all of the V–V pairs at 5.00 Å and in none at 6.86 Å. The real crystal's pattern can be another.", "It isn't an altermagnet, since a translation takes one spin's atoms to the other's, which makes the two spins' bands the same at every k-point. None of the orders that were searched is one."]}}